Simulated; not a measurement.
{"material": "amorphous Ca₆₈Ti₂₀Mg₁₂", "nominal_atomic_percent": {"Ca": 68.0, "Mg": 12.0, "Ti": 20.0}, "how_its_cells_were_made": "The learned potential PET-MAD-S 1.6 cooled 6 melts of about 100 atoms (starting temperature 1400 to 1800 K) at 16 to 19 K/ps, with its pressure corrected to DFT's, to 45% of their starting temperature, and then to 300 K in a few ps. VASP, in r²SCAN at one k-point, without spin, then relaxed each glass's atoms and volume at 0 K. So fast a quench leaves more disorder than a real glass has, and the composition may really crystallise or unmix.", "caution": "Some of these results are doubtful; see the notes after them.", "cell": "Number 1 of 6. One cell's values scatter about the glass's.", "atoms_in_the_cell": {"Ca": 68, "Mg": 12, "Ti": 20}, "structure": {"method": "A learned potential's quench, relaxed in r²SCAN by VASP.", "cubic_cell_side_angstrom": 15.276, "positions_angstrom": {"Ca": [[9.21, 11.38, 2.99], [12.41, 10.11, 4.47], [11.13, 14.68, 12.9], [3.02, 9.77, 7.44], [1.31, 11.45, 3.67], [11.46, 4.17, 12.99], [13.56, 13.18, 2.19], [3.54, 14.63, 3.66], [0.26, 7.84, 4.95], [10.4, 10.66, 8.01], [13.6, 4.98, 10.17], [8.48, 1.84, 13.53], [2.16, 8.81, 11.33], [14.66, 4.07, 6.25], [7.84, 9.84, 14.75], [8.5, 4.73, 4.03], [10.64, 7.83, 1.59], [0.03, 1.43, 3.19], [3.18, 8.4, 2.86], [11.87, 2.04, 4.3], [5.23, 5.31, 1.85], [2.18, 1.39, 6.26], [5.42, 11.21, 4.98], [13.03, 13.21, 9.71], [10.51, 15.16, 1.56], [1.75, 13.99, 0.51], [12.21, 6.06, 4.2], [14.03, 1.24, 11.43], [4.85, 6.44, 12.81], [7.1, 8.31, 2.79], [9.97, 6.73, 9.76], [7.24, 14.42, 3.56], [1.21, 6.58, 8.37], [2.25, 4.79, 4.12], [13.02, 1.19, 7.9], [14.69, 12.78, 13.24], [13.15, 9.46, 10.73], [9.73, 14.34, 9.0], [5.22, 6.85, 5.67], [3.0, 2.45, 1.29], [11.05, 13.71, 5.46], [2.25, 2.19, 13.05], [9.91, 11.45, 11.64], [7.14, 2.17, 1.5], [8.41, 1.29, 6.47], [10.79, 3.77, 1.21], [9.12, 7.89, 5.97], [7.86, 13.55, 14.83], [7.18, 4.48, 8.1], [14.45, 4.86, 1.57], [7.98, 5.76, 14.8], [2.06, 10.23, 14.85], [10.91, 4.31, 7.14], [5.08, 11.57, 1.38], [14.39, 8.94, 1.53], [14.36, 7.27, 13.42], [1.43, 2.53, 9.41], [7.37, 8.74, 11.23], [2.14, 6.08, 15.13], [11.55, 11.19, 15.04], [9.88, 2.36, 10.13], [13.8, 1.23, 15.14], [5.31, 2.61, 4.85], [10.68, 7.87, 13.16], [12.83, 7.61, 7.48], [14.79, 10.93, 7.32], [14.77, 14.15, 5.7], [4.87, 7.06, 9.34]], "Mg": [[14.86, 4.04, 13.48], [0.47, 11.59, 10.39], [4.99, 8.26, 0.17], [7.61, 4.7, 11.51], [3.6, 4.35, 7.44], [1.76, 5.33, 11.56], [2.57, 13.01, 6.46], [6.71, 9.76, 7.89], [4.5, 3.81, 10.54], [7.85, 12.77, 6.68], [4.9, 15.14, 0.38], [5.43, 3.12, 13.67]], "Ti": [[3.66, 14.83, 8.29], [4.01, 0.85, 10.61], [2.86, 12.56, 9.49], [5.54, 0.15, 12.83], [3.07, 14.44, 12.8], [6.46, 14.92, 9.08], [4.72, 12.82, 13.79], [4.95, 13.45, 10.96], [5.57, 14.71, 6.49], [6.74, 11.76, 12.21], [5.23, 1.77, 8.23], [2.91, 11.82, 12.11], [4.84, 10.7, 10.39], [1.5, 14.53, 10.88], [5.09, 12.51, 8.1], [4.83, 10.08, 13.08], [6.63, 1.69, 10.83], [7.2, 12.25, 9.71], [7.74, 14.29, 11.47], [0.72, 14.37, 8.76]]}}, "density": {"method": "The volume that VASP's r²SCAN gave after the learned potential's quench.", "known_error": "Against 31 measured amorphous metals it was 3% high on average, and its root-mean-square error in a change was 9%.", "g_per_cm3": 1.85}, "resistivity": {"method": "Calculated by the Kubo–Greenwood formula, in r²SCAN without spin, by our plane-wave PAW DFT code, at 500 eV on a shifted 3×3×3 mesh. The formula's delta function is broadened to a half-width of 0.1 eV at 1/e of its height. The conductivity is averaged over the axes. The structure is VASP's relaxed one, with no thermal motion, so the temperature enters only by the Fermi function. Spin–orbit coupling, localisation beyond the cell, and a real sample's impurities, voids and surfaces are left out.", "known_error": "It narrowly missed our bar on 93 measured amorphous metals with under 40% of Mn, Fe and Co. It was about 10% low on average, and the root-mean-square error of the logarithm was 26% (32% among films), against 53% for one constant. By a split made afterwards, the 71 that are based on transition metals give 21% against 28%, with 83% of clearly different pairs in the right order, where our bar is 85%. All ten that measure over 300 µΩ cm came out at 0.4 to 0.7 of that. Only one of the 93 held nitrogen, and none was a boride or phosphide of an early transition metal.", "cautions": ["Some of these results are doubtful; see the notes after them."], "at_300_k_microohm_cm": 105.0, "at_other_broadenings_microohm_cm": {"0.05 eV": 98.3, "0.2 eV": 114.0, "0.4 eV": 144.0}, "notes_on_the_results": {"cautions": ["In this cell, the program found no broadening at which the conductivity is level at 300 K.", "Among the checked alloys that were calculated at 100 to 200 µΩ cm, one constant did as well as this method (22%), so a small difference from another such alloy may not be real."]}}, "density_of_states": {"method": "Our sums over the same levels, in r²SCAN without spin, by our plane-wave PAW DFT code, each broadened by exp(−x²/s²) with s = 0.15 eV, and counting both spins.", "known_error": "It wasn't checked against measurements. A measured Sommerfeld coefficient is larger than the bare one, by the electrons' coupling to vibrations and spins.", "at_the_fermi_level_per_ev_and_atom": 1.1}, "notes_on_the_results": {"caution": ["Some or all of this alloy's cells have partly unmixed, into domains about as wide as a cell. So the values can depend on the cell's size, and needn't be a uniform glass's."]}, "run_times": ["r²SCAN ground state and Kubo–Greenwood sums in our DFT code (100 atoms): 950 s on 16 vCPUs (Intel Xeon)."]}